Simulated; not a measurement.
{"formula": "W6PCl17", "space_group": "C2", "property": "phonon spectrum", "method": {"name": "harmonic phonons by finite displacements in r²SCAN+U+rVV10", "program": "The DFT code for the forces and phonopy 4.13 for the dynamical matrices, with our own scripts for the force constants, their interpolation and the sums", "known_error": "In our tests of r²SCAN on magnetic insulators, mostly with a U, the highest optical frequency at Γ, without any longitudinal shift, was typically 1% from the measured one and at worst 35% (17 crystals), and the entropy, which lacks the spins' part, up to 22% too low (4). Those tests had phonopy's usual interpolation, and not this one, which hasn't been tested against measurement. It's least sure for the softest sound waves, which it can make too stiff or too soft, and so for the displacements, above all in layers, chains or molecules."}, "notes": ["The force constants are from frozen waves at 8 distinct wavevectors, on a superlattice that is at least 14 Å across.", "Its magnetic state has less symmetry than its space group, as has any distortion that comes with it, which can split modes, and where it makes two kinds of one named point, the softer is listed.", "The LO–TO splitting is from Born charges and ε∞ found by perturbation theory with PBEsol+U, on the crystal as relaxed in PBEsol+U, with a U of 6.2 eV on W, so the longitudinal modes and the highest frequency are less sure than the rest.", "The optical frequencies at Γ are without the shift of the longitudinal modes.", "The sums over the modes are given whether or not the crystal survives to each temperature, and leave out anharmonicity, thermal expansion and the spins' part.", "An instability between the calculated wavevectors could be missed, as could a weak one to a uniform strain.", "The Debye temperature is that of a Debye spectrum with the same mean frequency, and can lie far from the usual one, which rests on the sound waves.", "Wavevectors q are in the reciprocal axes of the conventional cell.", "The values leave out spin–orbit coupling.", "The remaining notes are on the crystal's structure and ground state.", "The crystal's structure is within 0.1 Å of space group Imm2.", "The magnetic orders were compared without spin–orbit coupling, which is strong on W, and can change which is lowest.", "r²SCAN+U+rVV10 can choose the wrong magnetic order, or give one to a crystal that really has none.", "With a U, an order of the d orbitals can distort a crystal far more than it really does."], "caution": "Some of these results are doubtful; see the notes after them.", "structure": {"cell": {"a": 17.694, "b": 9.91, "c": 7.013, "beta": 113.08}, "sites": [["W", "4c", 0.0003, 0, 0.2308], ["W", "4c", 0.0871, 0.4127, 0.088], ["W", "4c", 0.1509, 0.1382, 0.1486], ["P", "2a", 0, 0.1921, 0], ["Cl", "2a", 0, 0.816, 0], ["Cl", "2b", 0, 0.1617, 0.5], ["Cl", "2b", 0, 0.8321, 0.5], ["Cl", "4c", 0.0005, 0.5162, 0.7531], ["Cl", "4c", 0.1477, 0.9683, 0.3961], ["Cl", "4c", 0.1479, 0.9699, 0.8978], ["Cl", "4c", 0.1682, 0.3054, 0.42], ["Cl", "4c", 0.1684, 0.3078, 0.9147], ["Cl", "4c", 0.1726, 0.6023, 0.1712], ["Cl", "4c", 0.2075, 0.6198, 0.7059]], "relaxed_in": "r²SCAN+U+rVV10 (U = 3 eV on W)", "starting_structure": "a calculated one from the Materials Project"}, "values": {"has_imaginary_modes": false, "highest_frequency_cm-1": 410, "optical_frequencies_at_gamma_cm-1": [40, 48, 57, 64, 66, 72, 72, 77, 79, 86, 91, 95, 96, 102, 103, 104, 104, 115, 118, 120, 122, 134, 135, 137, 138, 142, 143, 154, 157, 158, 161, 161, 165, 170, 171, 180, 223, 227, 230, 242, 244, 248, 252, 254, 264, 268, 273, 276, 285, 289, 289, 299, 307, 315, 318, 320, 323, 325, 327, 327, 331, 332, 333, 335, 339, 347, 360, 401, 401], "highest_longitudinal_frequency_at_gamma_cm-1": 410, "frequencies_at_zone_boundary_cm-1": {"q = (1/2, 1/2, 0)": [19, 24, 26, 34, 36, 51, 59, 70, 72, 75, 79, 83, 86, 89, 96, 98, 102, 104, 105, 109, 113, 119, 120, 122, 127, 134, 134, 139, 142, 146, 151, 157, 158, 161, 163, 165, 170, 171, 181, 223, 227, 231, 243, 244, 248, 254, 255, 264, 268, 273, 276, 285, 289, 290, 300, 308, 317, 318, 321, 322, 323, 326, 328, 330, 332, 333, 339, 344, 355, 362, 401, 401], "q = (1, 0, 0)": [21, 24, 29, 36, 38, 42, 56, 69, 73, 77, 80, 83, 87, 90, 96, 96, 101, 104, 108, 115, 116, 118, 120, 124, 125, 131, 134, 134, 141, 148, 149, 157, 158, 161, 161, 168, 169, 172, 181, 223, 228, 232, 243, 244, 248, 254, 254, 264, 267, 273, 276, 284, 289, 290, 300, 308, 317, 318, 319, 323, 323, 326, 328, 329, 330, 333, 339, 347, 358, 364, 401, 401], "q = (0, 0, 1/2)": [28, 29, 46, 47, 48, 50, 62, 68, 72, 75, 76, 79, 83, 84, 94, 99, 100, 102, 108, 114, 119, 121, 124, 130, 133, 134, 136, 137, 142, 148, 150, 151, 153, 154, 163, 165, 167, 167, 178, 224, 229, 231, 244, 245, 249, 252, 253, 268, 275, 278, 280, 281, 287, 290, 301, 311, 314, 315, 315, 322, 325, 326, 332, 333, 333, 333, 336, 340, 351, 357, 400, 401], "q = (1, 0, 1/2)": [28, 29, 46, 48, 48, 50, 60, 64, 71, 76, 77, 79, 83, 87, 92, 99, 99, 103, 107, 114, 118, 120, 124, 129, 133, 134, 136, 138, 142, 148, 150, 152, 153, 154, 163, 163, 167, 169, 178, 224, 229, 231, 244, 244, 249, 252, 253, 268, 275, 278, 280, 280, 288, 290, 301, 311, 313, 315, 315, 322, 326, 327, 330, 331, 332, 335, 336, 340, 350, 357, 400, 401], "q = (1/2, 1/2, 1/2)": [28, 30, 43, 45, 46, 48, 61, 67, 71, 76, 80, 81, 84, 85, 91, 97, 99, 105, 108, 114, 119, 120, 124, 129, 132, 133, 136, 138, 144, 148, 148, 152, 153, 154, 162, 164, 166, 168, 178, 224, 229, 231, 244, 244, 249, 252, 253, 268, 275, 278, 280, 281, 288, 289, 301, 311, 313, 315, 316, 321, 323, 327, 329, 332, 333, 335, 339, 345, 346, 357, 400, 401]}, "dispersion_cm-1": {"(ζ, 0, 0)": {"ζ = 0": [0, 0, 0, 40, 48, 57, 64, 66, 72, 72, 77, 80, 86, 91, 95, 96, 102, 103, 104, 104, 115, 118, 120, 122, 135, 136, 137, 138, 143, 143, 154, 157, 158, 161, 161, 165, 170, 172, 180, 223, 228, 232, 242, 244, 248, 252, 254, 264, 268, 273, 276, 286, 289, 291, 300, 307, 315, 318, 320, 323, 325, 327, 327, 331, 333, 335, 338, 339, 358, 360, 401, 410], "ζ = 1/2*": [13, 15, 25, 35, 42, 51, 60, 69, 72, 74, 79, 80, 86, 91, 95, 96, 102, 104, 105, 110, 114, 118, 121, 122, 131, 133, 135, 136, 142, 145, 152, 157, 158, 161, 161, 167, 170, 172, 181, 223, 228, 232, 242, 244, 248, 253, 254, 264, 268, 273, 276, 286, 289, 290, 300, 307, 317, 318, 319, 323, 324, 326, 327, 330, 331, 334, 338, 344, 358, 362, 401, 406], "ζ = 1": [21, 24, 29, 36, 38, 42, 56, 69, 73, 77, 80, 83, 87, 90, 96, 96, 101, 104, 108, 115, 116, 118, 120, 124, 125, 131, 134, 134, 141, 148, 149, 157, 158, 161, 161, 168, 169, 172, 181, 223, 228, 232, 243, 244, 248, 254, 254, 264, 267, 273, 276, 284, 289, 290, 300, 308, 317, 318, 319, 323, 323, 326, 328, 329, 330, 333, 339, 347, 358, 364, 401, 401]}, "(0, ζ, 0)": {"ζ = 0": [0, 0, 0, 40, 48, 57, 64, 67, 72, 72, 77, 79, 86, 91, 95, 96, 101, 103, 104, 104, 115, 118, 120, 122, 135, 135, 137, 137, 142, 143, 154, 157, 158, 161, 161, 165, 170, 171, 180, 223, 227, 230, 242, 244, 248, 254, 260, 264, 268, 273, 276, 285, 289, 289, 299, 307, 315, 318, 320, 323, 325, 327, 327, 331, 332, 335, 338, 343, 347, 361, 401, 403], "ζ = 1/2*": [17, 23, 30, 31, 41, 46, 61, 69, 74, 77, 77, 82, 86, 90, 96, 97, 102, 104, 105, 110, 113, 119, 120, 121, 129, 134, 134, 137, 142, 147, 150, 157, 158, 161, 163, 165, 170, 171, 181, 223, 227, 230, 243, 244, 248, 254, 255, 264, 267, 273, 276, 284, 289, 290, 300, 308, 317, 318, 320, 322, 324, 326, 328, 330, 331, 334, 338, 347, 353, 361, 400, 401], "ζ = 1": [21, 24, 29, 36, 38, 42, 56, 69, 73, 77, 80, 83, 87, 90, 96, 96, 101, 104, 108, 115, 116, 118, 120, 124, 125, 131, 134, 134, 141, 148, 149, 157, 158, 161, 161, 168, 169, 172, 181, 223, 228, 232, 243, 244, 248, 254, 254, 264, 267, 273, 276, 284, 289, 290, 300, 308, 317, 318, 319, 323, 323, 326, 328, 329, 330, 333, 339, 347, 358, 364, 401, 401]}, "(0, 0, ζ)": {"ζ = 0": [0, 0, 0, 40, 48, 57, 64, 66, 72, 72, 77, 79, 86, 91, 95, 96, 101, 103, 104, 104, 115, 118, 120, 122, 135, 135, 137, 138, 143, 143, 154, 157, 158, 161, 161, 165, 170, 171, 180, 223, 230, 234, 242, 245, 248, 252, 254, 264, 273, 276, 276, 286, 289, 289, 300, 307, 315, 318, 320, 323, 327, 327, 329, 331, 333, 335, 337, 339, 350, 360, 401, 402], "ζ = 1/4*": [17, 19, 32, 40, 49, 58, 62, 68, 72, 75, 76, 80, 84, 86, 94, 98, 101, 102, 104, 110, 117, 121, 122, 127, 133, 134, 136, 137, 140, 148, 153, 154, 156, 158, 161, 165, 169, 170, 179, 223, 230, 232, 243, 245, 248, 252, 254, 266, 274, 277, 278, 283, 288, 289, 300, 308, 315, 316, 318, 323, 324, 328, 330, 332, 333, 334, 336, 339, 350, 359, 401, 401], "ζ = 1/2": [28, 29, 46, 47, 48, 50, 62, 68, 72, 75, 76, 79, 83, 84, 94, 99, 100, 102, 108, 114, 119, 121, 124, 130, 133, 134, 136, 137, 142, 148, 150, 151, 153, 154, 163, 165, 167, 167, 178, 224, 229, 231, 244, 245, 249, 252, 253, 268, 275, 278, 280, 281, 287, 290, 301, 311, 314, 315, 315, 322, 325, 326, 332, 333, 333, 333, 336, 340, 351, 357, 400, 401]}}, "density_of_states": {"bin_width_cm-1": 25, "percent_of_modes": [1, 6, 5, 10, 10, 9, 11, 1, 1, 7, 6, 7, 9, 10, 2, 0, 3]}, "mean_frequency_cm-1": 196, "mean_frequency_by_element_cm-1": {"W": 128, "P": 352, "Cl": 211}, "debye_temperature_of_the_mean_frequency_K": 377, "widest_gap_cm-1": 42, "branch_groups": [{"branches": 39, "range_cm-1": [0, 181], "kinetic_energy_percent": {"Cl": 62, "W": 37}}, {"branches": 3, "range_cm-1": [223, 235], "kinetic_energy_percent": {"Cl": 88, "W": 11}}, {"branches": 12, "range_cm-1": [242, 291], "kinetic_energy_percent": {"Cl": 89}}, {"branches": 1, "range_cm-1": [299, 301], "kinetic_energy_percent": {"P": 73, "Cl": 20}}, {"branches": 15, "range_cm-1": [307, 364], "kinetic_energy_percent": {"Cl": 87, "W": 12}}, {"branches": 2, "range_cm-1": [400, 410], "kinetic_energy_percent": {"P": 94}}], "zero_point_energy_meV_per_atom": 36.5, "vibrational_free_energy_meV_per_atom": {"50 K": 36, "100 K": 32, "200 K": 13, "298 K": -16, "600 K": -146, "1000 K": -377}, "vibrational_entropy_J_per_K_mol_atoms": {"50 K": 4.4, "100 K": 11.5, "200 K": 23.6, "298 K": 32.3, "600 K": 48.9, "1000 K": 61.5}, "isochoric_heat_capacity_J_per_K_mol_atoms": {"50 K": 6.9, "100 K": 13.9, "200 K": 20.6, "298 K": 22.8, "600 K": 24.4, "1000 K": 24.7}, "isochoric_specific_heat_at_298_K_J_per_g_K": 0.315, "mean_on_site_force_constant_N_per_m": {"W": 270, "P": 237, "Cl": 112}, "rms_displacement_along_one_axis_at_298_K_Å": {"W": 0.113, "P": 0.104, "Cl": 0.138}, "rms_displacement_along_one_axis_at_0_K_Å": {"W": 0.035, "P": 0.045, "Cl": 0.057}, "rms_displacement_by_axis_at_298_K_Å": {"W": {"a": 0.113, "b": 0.114, "c": 0.113}, "P": {"a": 0.099, "b": 0.107, "c": 0.107}, "Cl": {"a": 0.136, "b": 0.144, "c": 0.136}}}, "ground_state": {"method": "r²SCAN+U+rVV10", "program": "dft", "energy_above_hull_meV_per_atom": 137, "magnetic_order": "antiferromagnetic"}, "notes_on_the_results": {"notes": ["For the interpolation, each force constant, apart from the dipoles' part, which is summed by Ewald's method, is shared among its pair's periodic images, with weights that fall as the seventh power of their distance, and the shares are then adjusted to meet Born and Huang's conditions of rotational invariance and zero stress. That leaves the modes at the superlattice's own wavevectors as they were calculated.", "The zone's boundary is listed only where a wave doubles the cell. The softest mode there has 64% of its kinetic energy on W and 34% on Cl, and moves the atoms mostly along c.", "The forces are those of its calculated antiferromagnetic order at 0 K.", "Its d or f orbitals are ordered, and how its modes split depends on which of their states the search found.", "The dispersion's lines are in the reciprocal axes of the conventional cell, and run from Γ up to the wave that doubles the primitive cell. A point with * is interpolated, which is least sure for the lowest branches, and can make a real mode imaginary, or an imaginary one real. At ζ = 0 the longitudinal modes have their shift for that direction. The moments make some equivalent directions unlike. Each line is only one of those, and its indices don't say which.", "The remaining notes are on the crystal's structure and ground state.", "The crystal's relaxation began in space group Imm2 with 24 atoms in the primitive cell, and didn't keep that symmetry.", "The lowest calculated mixture of competing phases rests on the fitted energy of W, with which that metal's compounds are usually off by 0.1 eV for each of its atoms, and seldom by over 0.3. Alloys and other metal-rich compounds of W are left out in r²SCAN+U+rVV10, and one of them might lower the mixture.", "A U works against bonds between atoms of Mo or W, and favours moments in their place. In this crystal, atoms of Mo or W have moments, and their polyhedra share edges or faces. Not all such neighbours really bond. But if these do, their moments, their couplings and the gap may be false, and a form with shorter bonds may be more stable.", "The gap in r²SCAN+U+rVV10 may be too narrow, but a U on Mo or W can also open a gap in a crystal that is really a metal."]}, "run_times": {"this_property": ["r²SCAN+U+rVV10 single point, 649 runs (spin-polarised): from 47 s (48 atoms, 32 k-points) to 4.2 min (96 atoms, 16 k-points) on 16 vCPUs (AMD EPYC), summing to 22 h.", "PBEsol+U single point, 2 runs (48 atoms, 12 k-points, spin-polarised): 22 to 24 s each on 16 vCPUs (AMD EPYC).", "PBEsol+U search for the lowest filling of the orbitals (48 atoms, 4 k-points, spin-polarised, light settings): 2.1 min on 16 vCPUs (AMD EPYC).", "PBEsol+U relaxation, 2 runs (48 atoms, spin-polarised): 70 s (32 k-points, 2 steps) and 2.0 min (18 k-points, 11 steps) on 16 vCPUs (AMD EPYC).", "PBEsol+U single point with band energies, 3 runs (48 atoms, 32 k-points, spin-polarised): from 98 s (bands at 15 k-points) to 2.4 min (bands at 52 k-points) on 16 vCPUs (AMD EPYC), summing to 6.3 min.", "PBEsol+U DFPT permittivity and Born charges with their ground state (48 atoms, 3×3×3 k-mesh, further k-points of its own for the field's response, spin-polarised): 15 min on 16 vCPUs (AMD EPYC).", "phonopy, phonon spectrum and thermal properties from given force constants (24 atoms): 9 s on 4 vCPUs (AMD EPYC).", "phonopy, phonon spectrum and thermal properties from given force constants (24 atoms): 84 s on 1 vCPU (Intel Xeon).", "phonopy, phonon density of states from given force constants (24 atoms): 24 s on 1 vCPU (Intel Xeon).", "phonopy, phonon dispersion from given force constants (24 atoms): 1 s on 1 vCPU (Intel Xeon).", "Together these used 357 vCPU-hours."]}}